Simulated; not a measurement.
{"formula": "LaPt2ZnSi", "space_group": "P4/nmm", "property": "relaxed structure and formation energy", "method": {"name": "r²SCAN", "program": "our DFT code", "known_error": "On alloys and other crystals with few anions or none in our tests, it missed measured formation enthalpies by 0.05 eV per atom and volumes by 1.5% on average. Its competing phases and elements may have used any of our builds. Put on one zero, their energies agreed within 0.13 meV per atom in nine of ten, but about one magnetic run in fifty ended in another state."}, "notes": ["A learned potential took the relaxation's first steps, and DFT finished it. No distortion of lower symmetry was looked for, except any that an order of spins or orbitals brings, so the crystal may be unstable against one.", "The values with spin–orbit coupling rest on a further run, with no atom moved. All the others leave it out. In our tests on six compounds, our DFT code and VASP differed by 0.01 eV per atom on average in the coupling's effect on the formation energy.", "The hull is built from a list of measured and predicted phases of these elements, in the same method. Most of those were relaxed by a learned potential and then loosely by DFT, which in a few left the potential's cell as it was.", "In our tests the cohesive energies of 22 transition metals missed by 0.4 eV per atom on average, and a compound carries its elements' errors in proportion.", "The states at the Fermi level are averaged over about 0.1 eV.", "A label such as Pt1 counts that element's sites, in the structure's order.", "The formation energy is relative to double hcp La, fcc Pt, hcp Zn and diamond Si.", "Our list of phases has no other structure of this formula, so none was compared."], "values": {"formation_energy_eV_per_atom": -1.052, "energy_above_hull_meV_per_atom": 1, "cohesive_energy_eV_per_atom": 5.34, "band_gap_eV": 0.0, "states_at_fermi_level_per_eV_per_atom": 0.67, "unenhanced_sommerfeld_coefficient_mJ_per_K2_per_mol_of_atoms": 1.58, "density_g_per_cm3": 10.98, "volume_Å3_per_atom": 18.83, "magnetic_order": "none", "formation_energy_with_spin_orbit_eV_per_atom": -1.037, "band_gap_with_spin_orbit_eV": 0.0, "states_at_fermi_level_with_spin_orbit_per_eV_per_atom": 0.67, "dimensions_of_bonding": 3, "is_polar": false, "nearest_neighbours_Å": {"Pt–Si": 2.41, "Pt–Zn": 2.63, "La–Pt": 3.18}, "neighbours": {"La": "8 Pt (4 at 3.18 and 4 at 3.37 Å), 4 Si at 3.29 Å and 4 Zn at 3.36 Å [1 more Si at 3.88 Å]", "Pt1": "4 Si at 2.47 Å, 4 Pt at 3.00 Å and 4 La at 3.37 Å", "Pt2": "1 Si at 2.41 Å, 4 Zn at 2.63 Å and 4 La at 3.18 Å", "Zn": "4 Pt at 2.63 Å, 4 Zn at 3.00 Å and 4 La at 3.36 Å [distorted cuboctahedron]", "Si": "5 Pt (1 at 2.41 and 4 at 2.47 Å) and 4 La at 3.29 Å [1 more La at 3.88 Å]"}, "shortest_distances_of_other_pairs_Å": {"Si–Si": 3.92}, "lowest_mixture_of_other_formulas": [{"formula": "La2Pt4ZnSi3", "space_group": "P-4m2", "share_of_atoms": 0.667, "formation_energy_eV_per_atom": -1.13, "structure_is_from": "Alexandria"}, {"formula": "LaPt2Zn2", "space_group": "I4/mmm", "share_of_atoms": 0.333, "formation_energy_eV_per_atom": -0.898, "structure_is_from": "OQMD"}], "energy_above_that_mixture_meV_per_atom": 1}, "structure": {"origin_choice": 2, "cell": {"a": 4.244, "c": 10.454}, "sites": [["La", "2c", 0.25, 0.25, 0.2503], ["Pt", "2a", 0.75, 0.25, 0], ["Pt", "2c", 0.25, 0.25, 0.6485], ["Zn", "2b", 0.75, 0.25, 0.5], ["Si", "2c", 0.25, 0.25, 0.8791]], "relaxed_in": "r²SCAN", "before_relaxation": {"source": "a guess, made by putting other elements into another crystal's structure, and relaxing or resizing it with learned potentials", "space_group": "P4/nmm", "origin_choice": 2, "cell": {"a": 4.216, "c": 10.506}, "sites": [["La", "2c", 0.25, 0.25, 0.2502], ["Pt", "2a", 0.75, 0.25, 0], ["Pt", "2c", 0.25, 0.25, 0.6467], ["Zn", "2b", 0.75, 0.25, 0.5], ["Si", "2c", 0.25, 0.25, 0.8776]]}}, "notes_on_the_results": {"notes": ["The relaxed crystal is itself among the listed phases, one built by analogy with a form of LaPt₂GaSi.", "No lower state came from starting with parallel or opposed spins."]}, "run_times": {"relaxation_and_ground_state": ["The learned potential PET-MAD, first guess at the structure, which DFT may not use (10 atoms): 11 s on 4 vCPUs (AMD EPYC).", "Our DFT code, r²SCAN single point, 13 runs (10 atoms): from 11 s (196 k-points, light settings) to 44 s (196 k-points, spin-polarised, light settings) on 4 vCPUs (Intel Xeon), summing to 5.2 min.", "Our DFT code, r²SCAN single point, 4 runs (20 atoms, spin-polarised, light settings): from 18 s (98 k-points) to 32 s (108 k-points) on 16 vCPUs (Intel Xeon), summing to 91 s.", "Our DFT code, r²SCAN relaxation (10 atoms, 196 k-points, 5 steps): 23 s on 4 vCPUs (Intel Xeon).", "Our DFT code, r²SCAN single point with band energies (10 atoms, 256 k-points, bands at 126 k-points): 19 s on 16 vCPUs (Intel Xeon).", "Our DFT code, r²SCAN single point with density of states (10 atoms, 147 k-points, 1,176-point k-mesh for the density of states): 21 s on 4 vCPUs (Intel Xeon).", "Our DFT code, r²SCAN+SOC single point with density of states (10 atoms, 147 k-points, 1,176-point k-mesh for the density of states): 63 s on 16 vCPUs (Intel Xeon).", "Together these used 71 vCPU-minutes."]}}